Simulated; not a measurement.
{"material": "amorphous Al₅₅Ca₂₆P₁₉ oxide", "nominal_atomic_percent": {"Al": 21.48, "Ca": 10.16, "O": 60.94, "P": 7.42}, "how_its_cells_were_made": "The learned potential PET-MAD-S 1.6 cooled 6 melts of about 99 atoms (starting temperature 3000 to 3800 K) at 66 to 83 K/ps, with its pressure corrected to DFT's, to 45% of their starting temperature, and then to 300 K in a few ps. VASP, in r²SCAN+rVV10 without spin, then relaxed each glass's atoms and volume at 0 K. Springs kept the hot anions from pairing. So fast a quench leaves more disorder than a real glass has, and the composition may really crystallise or unmix.", "cell": "Number 5 of 6. One cell's values scatter about the glass's.", "atoms_in_the_cell": {"Al": 22, "Ca": 10, "O": 63, "P": 8}, "structure": {"method": "A learned potential's quench, last relaxed in r²SCAN+rVV10 by our DFT code.", "cubic_cell_side_angstrom": 10.884, "positions_angstrom": {"Al": [[5.66, 4.14, 0.41], [9.31, 10.26, 8.56], [1.54, 5.29, 3.69], [1.07, 0.75, 8.1], [3.53, 10.72, 1.9], [1.22, 4.27, 10.07], [2.97, 1.26, 10.54], [7.83, 5.99, 0.87], [0.38, 9.58, 6.04], [10.27, 6.98, 7.03], [3.02, 8.03, 7.18], [9.52, 2.3, 9.85], [10.62, 3.43, 7.83], [3.37, 5.1, 6.53], [2.88, 4.92, 1.47], [2.68, 9.55, 9.92], [9.56, 5.23, 9.5], [6.29, 0.04, 3.27], [3.14, 2.18, 6.05], [7.59, 7.75, 7.99], [3.95, 3.16, 9.01], [2.0, 2.26, 2.86]], "Ca": [[6.39, 0.53, 9.06], [1.25, 8.2, 2.08], [7.09, 4.08, 7.4], [8.21, 8.87, 4.69], [4.75, 7.74, 2.68], [3.13, 10.49, 4.83], [6.94, 4.66, 3.79], [10.15, 3.47, 2.02], [3.96, 6.49, 9.6], [8.61, 9.8, 1.29]], "O": [[0.29, 1.6, 3.06], [1.64, 3.94, 2.38], [6.79, 0.71, 4.86], [8.89, 6.53, 8.07], [2.74, 6.26, 2.6], [0.38, 4.86, 8.6], [5.09, 4.4, 9.57], [4.21, 3.88, 1.29], [2.25, 5.47, 10.81], [8.63, 6.59, 4.17], [0.26, 6.58, 3.39], [7.14, 0.72, 1.84], [6.35, 7.54, 9.23], [6.75, 1.81, 7.16], [10.38, 6.72, 10.41], [6.64, 9.24, 3.15], [2.39, 2.95, 9.89], [4.64, 0.42, 3.07], [9.24, 5.71, 1.95], [3.01, 9.3, 2.78], [5.71, 6.57, 4.35], [5.96, 3.13, 5.23], [6.59, 9.72, 10.56], [2.59, 1.34, 1.46], [4.45, 7.98, 6.01], [6.87, 7.42, 6.39], [10.6, 5.56, 6.12], [2.09, 1.05, 6.8], [0.44, 7.75, 8.3], [6.66, 2.64, 0.32], [10.68, 3.09, 6.16], [6.39, 5.33, 1.55], [2.48, 4.97, 5.1], [5.18, 5.6, 6.57], [0.22, 10.27, 1.94], [3.67, 10.38, 0.2], [5.01, 7.79, 0.38], [10.5, 3.79, 10.7], [9.01, 1.87, 0.7], [4.63, 1.13, 6.04], [4.44, 1.57, 9.51], [10.72, 10.51, 7.48], [3.54, 3.48, 7.26], [10.66, 4.28, 4.03], [9.01, 3.59, 8.57], [1.86, 0.17, 9.54], [10.07, 8.33, 5.95], [8.02, 5.17, 10.3], [9.59, 8.16, 2.49], [1.37, 8.41, 10.54], [9.95, 9.16, 9.89], [2.0, 9.0, 6.21], [9.24, 10.82, 3.51], [2.86, 6.34, 7.61], [0.11, 2.03, 8.78], [7.99, 9.41, 7.85], [8.69, 0.79, 9.32], [3.51, 8.67, 8.72], [8.54, 4.21, 5.51], [7.54, 7.72, 0.59], [2.73, 2.03, 4.38], [0.64, 10.42, 4.46], [7.89, 3.03, 2.54]], "P": [[9.63, 6.75, 3.06], [10.05, 4.3, 5.42], [6.33, 8.24, 10.64], [5.53, 6.91, 5.81], [0.08, 7.98, 9.78], [10.73, 0.1, 3.23], [7.63, 2.1, 1.38], [6.06, 1.71, 5.79]]}}, "density": {"method": "The volume that VASP's r²SCAN+rVV10 gave after the learned potential's quench.", "known_error": "It was 4% from the measured density (root mean square) in 45 oxide glasses and dense films.", "g_per_cm3": 2.9}, "thermal_conductivity": {"method": "Calculated by the harmonic theory of Allen and Feldman, in r²SCAN+rVV10 without spin, by our plane-wave PAW DFT code. That relaxed the cell's atoms again at its volume, to 0.003 eV/Å, and found its force constants by perturbation theory, at 500 eV and Γ. They were interpolated to 4×4×4 wavevectors, with the long-ranged forces of the Born charges. A mode's diffusivity sums its couplings to the others by the heat flux, and we gave that sum's delta function a Gaussian's standard deviation of 1.3 meV, which is four spacings of the lower half of the modes. The modes have Bose–Einstein statistics, and the structure is frozen at every temperature. Anharmonicity, the long free paths of sound waves, any electrons' heat and a film's interfaces are left out.", "known_error": "It usually reads low, and it failed its check on films. For about 55 bulk oxide glasses at room temperature, it gave a median 0.8 of the measured value, and 0.65 to 1.1 for eight in ten. About a quarter of those were measured as diffusivities, which we multiplied by our own heat capacities. For 19 oxide and nitride films the median was 0.8 too, but that range was 0.5 to 1.6, and it predicted the changes between one laboratory's films no better than assuming none. In–Zn and In–Ga–Zn oxides read 0.45 to 0.75, and no oxide of Hf or Zr could be checked. Other temperatures are nearly unchecked, and the cold values can be much lower still, as Si₃N₄'s was at 100 K.", "at_300_k_w_per_m_k": 0.947, "along_x_y_and_z_at_300_k_w_per_m_k": [0.884, 0.973, 0.984], "by_temperature_w_per_m_k": {"100 K": 0.473, "150 K": 0.665, "200 K": 0.794, "250 K": 0.883, "300 K": 0.947, "400 K": 1.03, "500 K": 1.08, "600 K": 1.11}}, "dielectric_response": {"method": "Perturbation theory in r²SCAN+rVV10 by our DFT code, on a shifted 2×2×2 mesh, with the ions' part from the harmonic modes at Γ. One soft mode can dominate that part in a cell.", "known_error": "These weren't themselves checked against measurements. In 356 oxide cells both constants were a median 2% above those of a method in VASP, whose static constant erred by about 25% against measured oxides. That one was 1.6 to 1.8 times too high for five of nine films with much La or Zr, and only 0.4 to 0.6 of the four highest measured constants, those of Nb₂O₅, SrTa₂O₆, LaLuO₃ and a bismuth borate.", "electronic_dielectric_constant": 2.66, "static_dielectric_constant": 8.43, "mean_born_charges_e": {"Al": 2.64, "Ca": 2.41, "O": -1.74, "P": 3.4}}, "run_times": ["r²SCAN+rVV10 relaxation, perturbation theory with a field and Allen–Feldman sums in our DFT code (103 atoms): 478 s on 16 vCPUs (AMD EPYC)."]}